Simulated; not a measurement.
{"formula": "Cs2SrUSe4", "space_group": "P2/m", "property": "Bader charges", "method": {"name": "r²SCAN+rVV10, with Bader's analysis of the density", "program": "our DFT code", "known_error": "In our tests on over 100 crystals, our DFT code's and VASP's mean charges of an element differed by 0.01 e in the median, and by about 0.3 e at most, in perchlorates, where our DFT code's match a calculation with all the electrons."}, "notes": ["A Bader charge is not an oxidation state: in a salt it's usually smaller, and in an alloy it also counts how the atoms share the space.", "Our own script averages the atoms' charges, and gives any maximum of the density on a bond between two like atoms of a non-metal or metalloid to those atoms.", "The values leave out spin–orbit coupling.", "The remaining notes are on the crystal's structure and ground state.", "A partly filled 5f shell has several states in r²SCAN, and a calculation can end in one that is up to 0.1 eV per atom above the lowest, with another gap and another ranking of the magnetic orders.", "The ground state's moments on uranium are the spins alone, without the orbital moments that spin–orbit coupling brings. The real moments on uranium, and their order, may be quite different, or they may vanish.", "r²SCAN puts the filled 5f levels of uranium too high and the empty ones too low, so the real gap may be much wider than r²SCAN's.", "r²SCAN+rVV10 can choose the wrong magnetic order, or give one to a crystal that really has none."], "structure": {"cell": {"a": 7.608, "b": 4.398, "c": 8.66, "beta": 106.87}, "sites": [["Cs", "1a", 0, 0, 0], ["Cs", "1e", 0.5, 0.5, 0], ["Sr", "1f", 0, 0.5, 0.5], ["U", "1g", 0.5, 0, 0.5], ["Se", "2m", 0.2581, 0, 0.691], ["Se", "2n", 0.2894, 0.5, 0.3118]], "relaxed_in": "r²SCAN+rVV10", "starting_structure": "a calculated one from the Alexandria database"}, "values": {"mean_charges_e": {"Cs": 0.77, "Sr": 1.5, "U": 2.01, "Se": -1.26}, "mean_basin_volumes_Å3": {"Cs": 38.9, "Sr": 19.5, "U": 21.6, "Se": 39.6}}, "ground_state": {"method": "r²SCAN+rVV10", "program": "our DFT code", "energy_above_hull_meV_per_atom": 0, "magnetic_order": "antiferromagnetic"}, "run_times": {"this_property": ["Our DFT code, r²SCAN+rVV10 single point with Bader charges (16 atoms, 72 k-points, spin-polarised): 6.8 min on 16 vCPUs (Intel Xeon)."]}}